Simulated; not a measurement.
{"formula": "K6NbAs3O", "space_group": "P2_13", "property": "vacancy", "of": {"defect": "K vacancy", "site": ["K", "4a", 0.0646, 0.0646, 0.0646], "charge": 0}, "method": {"name": "r²SCAN+rVV10 supercell, relaxed in a fixed cell", "program": "dft", "known_error": "In 25 pure metals the vacancy's energy was 0.3 eV from the measured one on average and up to 1.1 eV off, and five vacancies other than O's in compounds with a gap were 0.2 to 1.1 eV too low; no alloy or metallic compound was checked, and of magnetic compounds only two oxides, whose O vacancies were 0.3 and 0.9 eV too high."}, "notes": ["It is in a supercell of 88 atoms that repeats every 15.5 Å.", "In the compound the chemical potential of K is at most its element's, and wherever it is lower, the vacancy costs less by as much.", "Only the neutral defect was calculated, though in a crystal with a gap a charged one may cost less.", "An element's sites are numbered in the order in which the structure lists them.", "The remaining notes are on the crystal's structure and ground state.", "The gap in r²SCAN+rVV10 is typically 20 to 30% too narrow, by our tests."], "caution": "Some of these results are doubtful; see the notes after them.", "values": {"formation_energy_with_its_atom_put_in_its_element_eV": 1.45, "the_same_with_no_atom_moved_eV": 1.82, "element_as": "bcc K (space group Im-3m)", "change_of_net_moment_muB": 1.0}, "structure": {"cell": {"a": 10.971}, "sites": [["K", "4a", 0.0646, 0.0646, 0.0646], ["K", "4a", 0.3867, 0.3867, 0.3867], ["K", "4a", 0.5977, 0.5977, 0.5977], ["K", "12b", 0.0332, 0.2859, 0.3817], ["Nb", "4a", 0.8221, 0.8221, 0.8221], ["As", "12b", 0.053, 0.2708, 0.8622], ["O", "4a", 0.9182, 0.9182, 0.9182]], "relaxed_in": "r²SCAN+rVV10", "starting_structure": "a measured one from the Crystallography Open Database"}, "ground_state": {"method": "r²SCAN+rVV10", "program": "dft", "energy_above_hull_meV_per_atom": 0, "magnetic_order": "none"}, "notes_on_the_results": {"notes": ["Of the sites that DFT relaxed, the cheapest is K1.", "Relaxing moves the nearest atoms: 1 O by 0.09 Å outwards; 3 As by 0.04 Å outwards; 3 K by 0.33 Å inwards.", "The crystal's gap in r²SCAN+rVV10 is 1.47 eV, and the vacancy leaves 1.0 empty states about 0.1 eV above the valence band.", "Many real oxides, nitrides and halides trap a hole on one or two anions beside a cation's vacancy, and a functional without exact exchange tends to spread it. So such a vacancy's empty levels may lie much deeper in the gap, and nothing here shows that it is a shallow acceptor.", "A learned potential (PET-OMat) gave DFT its first guesses, and found no other low minimum by pushing the atoms around this vacancy. From the undistorted crystal, DFT reached the same energy. Also relaxed: K3, 0.33 eV higher (its largest move is K's 0.25 Å); K2, 0.34 eV higher (its largest move is K's 0.58 Å); K4, 0.36 eV higher (its largest move is K's 1.81 Å and its shortest new contact is K–O at 2.80 Å)."]}, "run_times": {"this_property": ["The learned potential PET-OMat, relaxations of a supercell with a vacancy (87 atoms, 4 defect positions): 64 s on 16 vCPUs (Intel Xeon).", "r²SCAN+rVV10 relaxation in a fixed cell, 17 runs (4 k-points): from 40 s (87 atoms, spin-polarised, 2 steps) to 3.7 min (87 atoms, 10 steps) on 16 vCPUs, summing to 26 min.", "r²SCAN+rVV10 single point, 22 runs: from 27 s (44 atoms, 16 k-points) to 3.9 min (87 atoms, 4 k-points, spin-polarised) on 16 vCPUs, summing to 37 min.", "r²SCAN+rVV10 single point (44 atoms, 2×2×2 k-mesh): 58 s on 4 vCPUs (Intel Xeon).", "Together these used 17 vCPU-hours.", "Its runs, timed or not, include those on the perfect crystal, but not any shared ones behind its element's energy."]}}